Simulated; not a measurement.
{"formula": "V2AlC", "space_group": "P6_3/mmc", "property": "dilute substitutional solute", "of": {"solute": "Rh"}, "method": {"name": "r²SCAN supercell, relaxed in a fixed cell and corrected for its strain", "program": "dft", "known_error": "In pure non-magnetic metals, plain r²SCAN missed 22 measured heats of solution by 0.13 eV on average and up to 0.5, 32 changes of volume by 0.6 Å³ and up to 3.8, with transition metals' the worst, and 18 bindings with a vacancy by 0.07 eV and up to 0.2, and all three heats at saturation were 0.3 to 0.7 eV too high; no compound was checked."}, "notes": ["One atom of Rh took the place of one of Al or V or C in a supercell of 96 atoms that repeats every 10.0 Å, and the atoms were relaxed in the fixed cell. Each of three unlike sites was calculated.", "No site between the atoms was calculated. Each relaxation kept its starting symmetry, so a lower form with less would have been missed. Zero-point motion and the entropy of vibrations are left out."], "structure": {"cell": {"a": 2.885, "c": 13.116}, "sites": [["V", "4f", "1/3", "2/3", 0.5856], ["Al", "2c", "1/3", "2/3", 0.25], ["C", "2a", 0, 0, 0]], "relaxed_in": "r²SCAN", "starting_structure": "a calculated one from the Materials Project"}, "values": {"replaces": "Al", "heat_of_solution_from_its_element_eV": -0.5, "chemical_potential_of_the_replaced_atom_for_that_heat_from_its_element_eV": -0.67, "heat_of_solution_at_saturation_eV": 1.16, "change_of_volume_Å3_per_solute_atom": 0.2}, "ground_state": {"method": "r²SCAN", "program": "dft", "energy_above_hull_meV_per_atom": 0, "magnetic_order": "none"}, "notes_on_the_results": {"notes": ["Its heat of solution on Al is −0.50 eV, counted from fcc Rh (space group Fm-3m), so dissolving it gives off heat. That is for the growth of the host that favours the solute most, with a chemical potential, counted from the element at 0 K, of −0.67 eV for Al, in equilibrium with solid V₂C from the Materials Project. It would be 0.27 eV on V and 6.21 eV on C, in the growth that favours each. So those differences aren't site preferences. In a growth in which the host is poorest in Al, the Rh prefers the site of Al to that of V by 1.49 eV. In a growth in which the host is poorest in V, the Rh prefers the site of Al to that of V by 0.26 eV. In a growth in which the host is poorest in C, the Rh prefers the site of Al to that of V by 1.08 eV. At saturation the heat on Al is 1.16 eV, with chemical potentials, counted from the elements at 0 K, of −1.66 eV for Rh and −0.67 eV for Al, in equilibrium with solid RhAl from the Materials Project and solid V₂C from the Materials Project. The higher that is, the less dissolves.", "Relaxing moves the nearest atoms: 6 V by 0.03 Å outwards on average; 6 Al by 0.10 Å inwards on average. By the cell's stress and the host's bulk modulus, each atom of Rh would hardly change the crystal's volume, by 0.2 Å³. The Rh has next to no moment."]}, "run_times": {"this_property": ["Choice of a supercell: 2 s on 16 vCPUs (Intel Xeon).", "r²SCAN single point, 3 runs (8 atoms, 2,160 k-points): 7 to 13 s each on 4 vCPUs, summing to 32 s.", "r²SCAN single point, 6 runs (96 atoms): from 59 s (18 k-points, spin-polarised) to 3.9 min (180 k-points) on 16 vCPUs (AMD EPYC), summing to 13 min.", "r²SCAN relaxation in a fixed cell, 6 runs (96 atoms, 18 k-points): from 38 s to 96 s (both of those: 4 steps) on 16 vCPUs (AMD EPYC), summing to 7.2 min.", "Together these used 5.3 vCPU-hours.", "Its runs, timed or not, include those on the perfect crystal, but not any shared ones behind its elements' energies and its competing phases."]}}